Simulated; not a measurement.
{"formula": "Ag2InGaS4", "space_group": "I-4", "property": "band gap under pressure", "method": {"name": "r²SCAN, from cells of slightly less and more volume with the shape and atoms relaxed, at 0 K", "program": "dft", "known_error": "In our tests of r²SCAN on nine mostly stiff crystals without moments, the gap's dE/d ln V was on average 1.0 eV from the measured one and its dE/dP 7 meV per GPa, though a soft crystal's error per GPa can be many times that."}, "notes": ["The remaining notes are on the crystal's structure and ground state.", "r²SCAN puts Cu's and Ag's filled d levels too high, so such a compound's gap is typically 0.6 to 1.1 eV too narrow, and can close."], "values": {"gap_slope_with_pressure_meV_per_GPa": 32.7, "gap_slope_with_log_volume_eV": -2.07, "least_direct_gap_slope_with_log_volume_eV": -2.07, "hydrostatic_bulk_modulus_GPa": 63.4}, "structure": {"cell": {"a": 5.824, "c": 10.872}, "sites": [["Ag", "2a", 0, 0, 0], ["Ag", "2c", 0, 0.5, 0.25], ["In", "2b", 0, 0, 0.5], ["Ga", "2d", 0, 0.5, 0.75], ["S", "8g", 0.2244, 0.2653, 0.6316]], "relaxed_in": "r²SCAN", "starting_structure": "a calculated one from the Materials Project"}, "ground_state": {"method": "r²SCAN", "program": "dft", "energy_above_hull_meV_per_atom": 0, "band_gap_eV": 1.17, "magnetic_order": "none"}, "notes_on_the_results": {"notes": ["With 2% less and more volume (steps of 0.02 in ln V), and the shape and atoms relaxed, the pressure changes by +1.33 and −1.21 GPa, which is a bulk modulus of 63.4 GPa. Each 1% of volume changes a by 0.30% and c by 0.40%.", "The r²SCAN gap changes by +42 meV when squeezed and by −41 meV when stretched, so dE/d ln V is −2.07 eV and dE/dP is 32.7 meV per GPa.", "The gap stays direct, so the least direct gap has nearly the same slope."]}, "run_times": {"this_property": ["r²SCAN relaxation in a fixed cell, 7 runs (8 atoms, 200 k-points): from 5 s (1 step) to 10 s (3 steps) on 16 vCPUs (AMD EPYC), summing to 55 s.", "r²SCAN single point with band energies, 3 runs (8 atoms, 4×4×4 k-mesh, bands at 44 k-points): 8 to 11 s each on 4 vCPUs (AMD EPYC), summing to 27 s.", "Together these used 16 vCPU-minutes."]}}